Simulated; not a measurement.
{"formula": "CrTa3S6", "space_group": "P6_322", "property": "band gap", "method": {"name": "HSE06, without phonons or spin–orbit coupling", "program": "dft", "known_error": "In our tests HSE06 left no gap in two magnets that are measured to have one of about 1 eV or more."}, "notes": ["The calculation keeps the crystal's symmetry, so it could miss a gap that needs orbitals or charges to order, or atoms to pair.", "The remaining notes are on the crystal's structure and ground state.", "Without a U, r²SCAN can turn an insulating sulfide or selenide with moments into a metal, as r²SCAN did GaV₄S₈ in our tests, though most such metals had no gap in HSE06 either.", "r²SCAN can give a metal moments that are too large, or that the real one lacks, and can choose the wrong order."], "structure": {"cell": {"a": 5.752, "c": 12.262}, "sites": [["Cr", "2c", "1/3", "2/3", 0.25], ["Ta", "2a", 0, 0, 0], ["Ta", "4f", "1/3", "2/3", 0.5032], ["S", "12i", 0.0017, 0.3334, 0.1282]], "relaxed_in": "r²SCAN", "starting_structure": "a calculated one from the Materials Project"}, "values": {"band_gap_eV": 0.0}, "measured": ["Measured: band gap 0 eV (metallic, no gap)."], "ground_state": {"method": "r²SCAN", "program": "dft", "energy_above_hull_meV_per_atom": 0, "band_gap_eV": 0.0, "band_gap_with_spin_orbit_eV": 0.0, "magnetic_order": "ferromagnetic"}, "notes_on_the_results": {"notes": ["The valence and conduction bands overlap, by at least 0.35 eV.", "Neither spin has a gap at the Fermi level in HSE06."]}, "run_times": {"this_property": ["HSE06 single point with band energies (20 atoms, 75 k-points, bands at 8 k-points, spin-polarised): 3.7 min on 16 vCPUs (AMD EPYC).", "HSE06 single point with band energies (20 atoms, 75 k-points, bands at 8 k-points, spin-polarised): 2.5 min on 32 vCPUs (AMD EPYC).", "PBEsol+U single point, 6 runs (20 atoms, 18 k-points, spin-polarised): 13 s to 2.0 min each on 4 vCPUs (AMD EPYC), summing to 5.1 min.", "PBEsol+U search for the lowest filling of the orbitals (20 atoms, 18 k-points, spin-polarised, light settings): 4.8 min on 4 vCPUs (AMD EPYC).", "Together these used 3.0 vCPU-hours."]}}